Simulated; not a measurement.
{"material": "amorphous Zr₀.₉Si₀.₁O₂ on Ga₂AsP", "family": "amorphous insulators on silicon, germanium and other cubic channels", "design": {"channel": "Ga2AsP", "host": "Zr", "guest": "Si", "share": 0.1, "nitrogen": 0}, "what": "one periodic stack of amorphous Zr₀.₉Si₀.₁O₂ and Ga₂AsP(001), with two interfaces", "formula": "Ga48Zr36As20O92P20Si4", "method": "A stack is periodic, with two abrupt interfaces on Ga₂AsP(001), and has no native oxide, interlayer, hydrogen or fixed charge. Both of the channel's faces end in Ga. The insulator has just enough extra anions to take the electrons of the faces' cut bonds. The channel is an unstrained, ordered cell of eight atoms, and not a random alloy. The insulator was melted and quenched between the faces by the learned potential PET-MAD, with every mass set to 25 u, under restraints that keep the channel whole, its back bonds free of anions, the anions apart and the film unpolarised. Then r²SCAN relaxed it for up to about eight steps at one k-point, with the channel's inner planes held, and lined up the two sides by the potentials at their atoms. The insulator's edges are medians over 6 cells of the glass alone, which PET-MAD quenched and r²SCAN relaxed. They are from PBE0 with 1/ε∞ of exact exchange, in one snapshot of PET-MAD's zero-point and 300 K vibrations. The channel's edges are HSE06's at r²SCAN's lattice, with the valence edge raised as spin–orbit coupling raises r²SCAN's. The code is our DFT code, but for the channel's lattice and spin–orbit shift and the glass's ε∞, which are VASP's.", "check_against_measurements": {"summary": "This method failed its check, against internal photoemission from one group on 12 channels and photoemission from seven groups on silicon. Between channels, a change in the insulator's conduction edge over the channel's valence edge was 0.68 eV off (root mean square), where 0.5 was allowed and predicting no change gives 0.70. A change of insulator was 0.69 eV off for electrons, against 0.64, and 0.87 for holes, against 0.92. Without silica, both were about twice as far off as predicting no change. Against internal photoemission, the conduction edges of insulators other than silica lay 0.5 eV too low on silicon, on average, and 0.5 eV too high on germanium. Barriers for holes were 0.7 eV too high on average, and Al₂O₃'s and HfO₂'s on silicon 0.9 to 2.3 eV too high. Nine of the alloy channels weren't compared, SiGe among them. The channel's gap, which the barrier for electrons subtracts, is unchecked, as are the density, the permittivity and the bonds.", "properties": {}}, "caveats": ["The potential feels no long-range field, and it sets where the ions near the interface end up, and so the interface's dipole. Melting eight pairs again in r²SCAN moved their mean barriers by up to 0.7 eV, and the standard errors leave that out.", "A stack has a gap if r²SCAN gives it over 0.3 eV at its one k-point. The others are averaged in, and the mean is unsound if they are the majority.", "By our own rule, a cell is partly crystallised if its cations' strongest Bragg peak is over half a perfect crystal's. Glassy ones have 0.15 to 0.4 of it, and some lie between.", "The hybrid's gaps of these glasses can miss those of real films by about 2 eV either way. Silica's is 9.9 eV against a measured 8.9 (Afanas'ev and Stesmans, 2000)."], "this_stack": {"electron_barrier_ev": 1.025, "hole_barrier_ev": 2.856, "r2scan_gap_at_one_k_point_ev": 1.976}, "mean_of_all_stacks": {"electron_barrier_ev": 1.263, "hole_barrier_ev": 2.621, "percent_with_a_gap": 100.0}, "partly_crystallised": false, "strongest_bragg_peak_of_the_cations": 0.28, "mean_atom_of_the_channel_faces": {"bonds_to_insulator_anions": 1.938, "bonds_to_insulator_cations": 0.062, "bonds_along_the_face": 0.0, "share_with_under_four_bonds": 0.062}, "largest_force_left_ev_angstrom": 0.351, "quench_ps": 13.8, "structure_from_learned_potential": {"lattice_angstrom": [[11.115, 0.0, 0.0], [0.0, 11.115, 0.0], [0.0, 0.0, 30.308]], "sites_fractional": [["Ga", 0.0476, 0.0186, 0.463], ["Ga", 0.2285, 0.2499, 0.4583], ["Ga", 0.0371, 0.5327, 0.4614], ["Ga", 0.2595, 0.7643, 0.4492], ["Ga", 0.4726, 0.9712, 0.4618], ["Ga", 0.7626, 0.2574, 0.4623], ["Ga", 0.5517, 0.5287, 0.4499], ["Ga", 0.7471, 0.7301, 0.4637], ["P", 0.123, 0.3843, 0.4138], ["As", 0.3782, 0.1298, 0.4166], ["P", 0.1312, 0.8855, 0.4086], ["As", 0.3856, 0.6219, 0.4122], ["P", 0.6382, 0.3715, 0.4122], ["As", 0.8859, 0.1206, 0.4187], ["P", 0.6276, 0.871, 0.4193], ["As", 0.8825, 0.6269, 0.4132], ["Ga", 0.0015, 0.25, 0.3689], ["Ga", 0.2541, 0.0102, 0.366], ["Ga", 0.0063, 0.7552, 0.3665], ["Ga", 0.2476, 0.4997, 0.3668], ["Ga", 0.5064, 0.2499, 0.3681], ["Ga", 0.7495, 0.0014, 0.3711], ["Ga", 0.5116, 0.7545, 0.3672], ["Ga", 0.7531, 0.5037, 0.3662], ["P", 0.125, 0.125, 0.3209], ["As", 0.375, 0.375, 0.3209], ["P", 0.125, 0.625, 0.3209], ["As", 0.375, 0.875, 0.3209], ["P", 0.625, 0.125, 0.3209], ["As", 0.875, 0.375, 0.3209], ["P", 0.625, 0.625, 0.3209], ["As", 0.875, 0.875, 0.3209], ["Ga", 0.0044, 0.0, 0.2751], ["Ga", 0.2456, 0.25, 0.2751], ["Ga", 0.0044, 0.5, 0.2751], ["Ga", 0.2456, 0.75, 0.2751], ["Ga", 0.5044, 0.0, 0.2751], ["Ga", 0.7456, 0.25, 0.2751], ["Ga", 0.5044, 0.5, 0.2751], ["Ga", 0.7456, 0.75, 0.2751], ["P", 0.125, 0.375, 0.2292], ["As", 0.375, 0.125, 0.2292], ["P", 0.125, 0.875, 0.2292], ["As", 0.375, 0.625, 0.2292], ["P", 0.625, 0.375, 0.2292], ["As", 0.875, 0.125, 0.2292], ["P", 0.625, 0.875, 0.2292], ["As", 0.875, 0.625, 0.2292], ["Ga", 0.0044, 0.25, 0.1834], ["Ga", 0.2456, 0.0, 0.1834], ["Ga", 0.0044, 0.75, 0.1834], ["Ga", 0.2456, 0.5, 0.1834], ["Ga", 0.5044, 0.25, 0.1834], ["Ga", 0.7456, 0.0, 0.1834], ["Ga", 0.5044, 0.75, 0.1834], ["Ga", 0.7456, 0.5, 0.1834], ["P", 0.125, 0.125, 0.1375], ["As", 0.375, 0.375, 0.1375], ["P", 0.125, 0.625, 0.1375], ["As", 0.375, 0.875, 0.1375], ["P", 0.625, 0.125, 0.1375], ["As", 0.875, 0.375, 0.1375], ["P", 0.625, 0.625, 0.1375], ["As", 0.875, 0.875, 0.1375], ["Ga", 0.004, 0.002, 0.0951], ["Ga", 0.2539, 0.2465, 0.0896], ["Ga", 0.0039, 0.5009, 0.0879], ["Ga", 0.2444, 0.7488, 0.0943], ["Ga", 0.5057, 0.0038, 0.0896], ["Ga", 0.743, 0.2536, 0.0913], ["Ga", 0.5084, 0.4977, 0.0912], ["Ga", 0.7489, 0.7447, 0.0903], ["P", 0.1315, 0.3707, 0.0432], ["As", 0.392, 0.133, 0.0395], ["P", 0.1257, 0.8778, 0.0529], ["As", 0.3751, 0.6269, 0.0495], ["P", 0.6281, 0.3742, 0.041], ["As", 0.875, 0.1257, 0.05], ["P", 0.6324, 0.8783, 0.0456], ["As", 0.8761, 0.6286, 0.0391], ["Ga", 0.027, 0.2163, 0.0052], ["Ga", 0.2399, 0.0044, 0.008], ["Ga", 0.9907, 0.7923, 0.0023], ["Ga", 0.2796, 0.48, 0.0029], ["Ga", 0.5124, 0.2749, 0.9842], ["Ga", 0.7785, 0.9828, 0.0019], ["Ga", 0.5083, 0.7471, 0.0057], ["Ga", 0.7263, 0.5156, 0.9946], ["Zr", 0.3525, 0.4243, 0.7841], ["Zr", 0.0271, 0.8087, 0.7509], ["Si", 0.3538, 0.8471, 0.9222], ["O", 0.4569, 0.2278, 0.5512], ["O", 0.5775, 0.2413, 0.7338], ["O", 0.6557, 0.4247, 0.5627], ["O", 0.8255, 0.1538, 0.6729], ["O", 0.179, 0.4889, 0.7629], ["O", 0.409, 0.8448, 0.7901], ["O", 0.5093, 0.3383, 0.8125], ["O", 0.0164, 0.8533, 0.8901], ["O", 0.2059, 0.8176, 0.5683], ["O", 0.58, 0.1831, 0.6521], ["Zr", 0.7524, 0.3082, 0.7042], ["Zr", 0.0869, 0.5494, 0.8188], ["Si", 0.1075, 0.7391, 0.9087], ["Zr", 0.3126, 0.7301, 0.7577], ["O", 0.1342, 0.1397, 0.487], ["O", 0.6641, 0.1375, 0.5764], ["O", 0.4826, 0.5076, 0.8963], ["Zr", 0.5443, 0.8924, 0.8318], ["O", 0.2544, 0.5564, 0.9512], ["Zr", 0.0962, 0.9772, 0.5783], ["O", 0.6554, 0.412, 0.6625], ["Zr", 0.8577, 0.5419, 0.8937], ["O", 0.9044, 0.6354, 0.8318], ["O", 0.257, 0.4737, 0.8405], ["O", 0.6503, 0.877, 0.6115], ["Zr", 0.8313, 0.4717, 0.5488], ["O", 0.6968, 0.4741, 0.7436], ["O", 0.6174, 0.6397, 0.9824], ["O", 0.3213, 0.1125, 0.8086], ["O", 0.1781, 0.363, 0.5935], ["O", 0.1734, 0.076, 0.8898], ["Zr", 0.5958, 0.6463, 0.913], ["Zr", 0.2441, 0.7886, 0.6504], ["Zr", 0.7993, 0.8301, 0.5723], ["O", 0.3489, 0.078, 0.7093], ["O", 0.0388, 0.9276, 0.5151], ["O", 0.7439, 0.9586, 0.5302], ["O", 0.961, 0.4253, 0.7886], ["Zr", 0.3457, 0.1128, 0.8705], ["O", 0.0849, 0.7321, 0.9602], ["O", 0.4475, 0.4648, 0.595], ["O", 0.6323, 0.7222, 0.7183], ["O", 0.1522, 0.4015, 0.6762], ["Zr", 0.7476, 0.8627, 0.7451], ["O", 0.9105, 0.3957, 0.5992], ["O", 0.7955, 0.2273, 0.7698], ["O", 0.9635, 0.2271, 0.9465], ["O", 0.9519, 0.3706, 0.8721], ["Zr", 0.984, 0.0417, 0.6705], ["Zr", 0.0765, 0.351, 0.7364], ["O", 0.8705, 0.979, 0.6153], ["O", 0.5134, 0.9957, 0.5228], ["O", 0.1479, 0.6655, 0.4776], ["O", 0.9833, 0.5566, 0.5198], ["O", 0.2476, 0.7714, 0.8976], ["O", 0.838, 0.3615, 0.4987], ["O", 0.5357, 0.7403, 0.8641], ["O", 0.7103, 0.5041, 0.8486], ["O", 0.5478, 0.0931, 0.8515], ["Zr", 0.218, 0.1035, 0.7543], ["O", 0.8582, 0.7659, 0.5077], ["O", 0.1518, 0.3402, 0.9172], ["O", 0.1388, 0.7093, 0.7952], ["O", 0.3983, 0.8749, 0.6236], ["O", 0.2764, 0.3299, 0.5069], ["O", 0.4123, 0.938, 0.8852], ["Zr", 0.3027, 0.4373, 0.908], ["Zr", 0.036, 0.3155, 0.633], ["O", 0.597, 0.2507, 0.9299], ["O", 0.419, 0.4348, 0.6917], ["O", 0.394, 0.2798, 0.8867], ["Zr", 0.0342, 0.7386, 0.5263], ["O", 0.7059, 0.0532, 0.9561], ["O", 0.259, 0.0476, 0.5649], ["O", 0.2532, 0.6242, 0.6296], ["O", 0.8707, 0.6973, 0.7462], ["O", 0.4219, 0.5807, 0.7627], ["O", 0.05, 0.1426, 0.6104], ["O", 0.3007, 0.9288, 0.9605], ["O", 0.7234, 0.2498, 0.8497], ["O", 0.6487, 0.9936, 0.7816], ["O", 0.56, 0.6436, 0.6416], ["O", 0.7787, 0.7034, 0.9036], ["O", 0.1609, 0.7448, 0.7097], ["Zr", 0.7063, 0.0489, 0.6363], ["O", 0.3827, 0.3717, 0.9725], ["Zr", 0.6234, 0.1785, 0.7933], ["O", 0.7496, 0.6456, 0.5745], ["O", 0.8991, 0.1024, 0.8752], ["Zr", 0.5509, 0.2994, 0.597], ["Zr", 0.5705, 0.5948, 0.5754], ["O", 0.9141, 0.9201, 0.9734], ["Zr", 0.581, 0.3663, 0.8755], ["O", 0.9009, 0.8896, 0.7962], ["Si", 0.6463, 0.0656, 0.5293], ["Zr", 0.4282, 0.2272, 0.6925], ["Zr", 0.2829, 0.2335, 0.5601], ["Zr", 0.027, 0.0403, 0.9202], ["O", 0.1147, 0.0887, 0.9811], ["O", 0.9262, 0.363, 0.6963], ["O", 0.9512, 0.4664, 0.9466], ["O", 0.6523, 0.949, 0.6922], ["Zr", 0.8508, 0.8254, 0.8539], ["O", 0.4611, 0.7659, 0.9456], ["O", 0.1163, 0.9285, 0.6446], ["O", 0.4706, 0.7258, 0.5516], ["O", 0.644, 0.6103, 0.4892], ["O", 0.6555, 0.1541, 0.4879], ["O", 0.0675, 0.2133, 0.7881], ["Zr", 0.5704, 0.5396, 0.6992], ["Si", 0.0103, 0.3516, 0.9226], ["Zr", 0.7058, 0.1026, 0.8958], ["O", 0.7122, 0.9308, 0.8712], ["O", 0.9758, 0.7879, 0.5848], ["Zr", 0.3777, 0.8771, 0.5551], ["O", 0.1414, 0.9465, 0.7579], ["O", 0.7127, 0.4837, 0.9326], ["Zr", 0.7662, 0.5964, 0.7876], ["O", 0.9078, 0.9171, 0.7108], ["O", 0.2904, 0.2884, 0.7451], ["O", 0.0834, 0.171, 0.7024], ["O", 0.7009, 0.7634, 0.8045], ["O", 0.3488, 0.8684, 0.4844], ["Zr", 0.5443, 0.8173, 0.665], ["O", 0.3851, 0.7716, 0.6981], ["Zr", 0.9154, 0.2512, 0.8203], ["O", 0.0698, 0.6134, 0.8846], ["O", 0.3687, 0.2662, 0.63], ["Zr", 0.2977, 0.4543, 0.6367]]}, "structure_after_r2scan": {"lattice_angstrom": [[11.115, 0.0, 0.0], [0.0, 11.115, 0.0], [0.0, 0.0, 30.308]], "sites_fractional": [["Ga", 0.0396, 0.0168, 0.4619], ["Ga", 0.2218, 0.2504, 0.457], ["Ga", 0.031, 0.5322, 0.4621], ["Ga", 0.2513, 0.7629, 0.4485], ["Ga", 0.4646, 0.9699, 0.461], ["Ga", 0.7534, 0.257, 0.4616], ["Ga", 0.5438, 0.5256, 0.4494], ["Ga", 0.739, 0.7288, 0.4635], ["P", 0.1177, 0.3855, 0.413], ["As", 0.373, 0.1293, 0.4164], ["P", 0.1248, 0.8847, 0.4076], ["As", 0.3801, 0.6217, 0.4121], ["P", 0.6322, 0.3708, 0.4112], ["As", 0.8801, 0.1216, 0.4184], ["P", 0.6215, 0.8705, 0.4192], ["As", 0.8769, 0.6253, 0.4136], ["Ga", 0.9992, 0.2484, 0.3687], ["Ga", 0.251, 0.0081, 0.3659], ["Ga", 0.0024, 0.7514, 0.3665], ["Ga", 0.2451, 0.4988, 0.3665], ["Ga", 0.503, 0.2473, 0.3676], ["Ga", 0.7462, 0.0003, 0.3709], ["Ga", 0.5093, 0.7526, 0.3672], ["Ga", 0.7503, 0.5019, 0.3663], ["P", 0.125, 0.125, 0.3209], ["As", 0.375, 0.375, 0.3209], ["P", 0.125, 0.625, 0.3209], ["As", 0.375, 0.875, 0.3209], ["P", 0.625, 0.125, 0.3209], ["As", 0.875, 0.375, 0.3209], ["P", 0.625, 0.625, 0.3209], ["As", 0.875, 0.875, 0.3209], ["Ga", 0.0044, 0.0, 0.2751], ["Ga", 0.2456, 0.25, 0.2751], ["Ga", 0.0044, 0.5, 0.2751], ["Ga", 0.2456, 0.75, 0.2751], ["Ga", 0.5044, 0.0, 0.2751], ["Ga", 0.7456, 0.25, 0.2751], ["Ga", 0.5044, 0.5, 0.2751], ["Ga", 0.7456, 0.75, 0.2751], ["P", 0.125, 0.375, 0.2292], ["As", 0.375, 0.125, 0.2292], ["P", 0.125, 0.875, 0.2292], ["As", 0.375, 0.625, 0.2292], ["P", 0.625, 0.375, 0.2292], ["As", 0.875, 0.125, 0.2292], ["P", 0.625, 0.875, 0.2292], ["As", 0.875, 0.625, 0.2292], ["Ga", 0.0044, 0.25, 0.1834], ["Ga", 0.2456, 0.0, 0.1834], ["Ga", 0.0044, 0.75, 0.1834], ["Ga", 0.2456, 0.5, 0.1834], ["Ga", 0.5044, 0.25, 0.1834], ["Ga", 0.7456, 0.0, 0.1834], ["Ga", 0.5044, 0.75, 0.1834], ["Ga", 0.7456, 0.5, 0.1834], ["P", 0.125, 0.125, 0.1375], ["As", 0.375, 0.375, 0.1375], ["P", 0.125, 0.625, 0.1375], ["As", 0.375, 0.875, 0.1375], ["P", 0.625, 0.125, 0.1375], ["As", 0.875, 0.375, 0.1375], ["P", 0.625, 0.625, 0.1375], ["As", 0.875, 0.875, 0.1375], ["Ga", 0.0025, 0.003, 0.0945], ["Ga", 0.2509, 0.2468, 0.0895], ["Ga", 0.0034, 0.4999, 0.0884], ["Ga", 0.246, 0.7467, 0.0942], ["Ga", 0.5059, 0.0016, 0.0901], ["Ga", 0.7418, 0.2538, 0.0907], ["Ga", 0.5095, 0.4974, 0.0902], ["Ga", 0.748, 0.7419, 0.0908], ["P", 0.1269, 0.3689, 0.0424], ["As", 0.3874, 0.1285, 0.0399], ["P", 0.1238, 0.8741, 0.0534], ["As", 0.3738, 0.6234, 0.048], ["P", 0.6272, 0.372, 0.0384], ["As", 0.8682, 0.122, 0.0487], ["P", 0.6286, 0.871, 0.0464], ["As", 0.8709, 0.6222, 0.0394], ["Ga", 0.0197, 0.2137, 0.0043], ["Ga", 0.2356, 0.9998, 0.0078], ["Ga", 0.9859, 0.7848, 0.0051], ["Ga", 0.2757, 0.4773, 0.0017], ["Ga", 0.4992, 0.266, 0.986], ["Ga", 0.7693, 0.9757, 0.0016], ["Ga", 0.5116, 0.7381, 0.0042], ["Ga", 0.7313, 0.5054, 0.9876], ["Zr", 0.3453, 0.4262, 0.7875], ["Zr", 0.0039, 0.8318, 0.7492], ["Si", 0.3426, 0.8408, 0.9211], ["O", 0.4428, 0.2264, 0.5476], ["O", 0.551, 0.2476, 0.7332], ["O", 0.6421, 0.4264, 0.5608], ["O", 0.8131, 0.1631, 0.6714], ["O", 0.1793, 0.5295, 0.7614], ["O", 0.3871, 0.8292, 0.7847], ["O", 0.4965, 0.3338, 0.8139], ["O", 0.0104, 0.8393, 0.8937], ["O", 0.1889, 0.8195, 0.5663], ["O", 0.5631, 0.1868, 0.6498], ["Zr", 0.7368, 0.3186, 0.7011], ["Zr", 0.08, 0.5821, 0.8177], ["Si", 0.0993, 0.7276, 0.912], ["Zr", 0.2927, 0.7107, 0.752], ["O", 0.1273, 0.1388, 0.4846], ["O", 0.6506, 0.1378, 0.5753], ["O", 0.4706, 0.4965, 0.8911], ["Zr", 0.5205, 0.8782, 0.8274], ["O", 0.2576, 0.556, 0.9497], ["Zr", 0.0732, 0.9811, 0.5782], ["O", 0.6309, 0.415, 0.6608], ["Zr", 0.8474, 0.541, 0.8884], ["O", 0.9009, 0.6569, 0.8321], ["O", 0.2422, 0.4797, 0.8401], ["O", 0.6351, 0.88, 0.6092], ["Zr", 0.8189, 0.473, 0.5483], ["O", 0.6852, 0.4872, 0.7394], ["O", 0.6189, 0.6316, 0.9785], ["O", 0.2772, 0.1124, 0.8066], ["O", 0.1603, 0.3602, 0.5921], ["O", 0.1568, 0.0668, 0.8902], ["Zr", 0.5764, 0.6411, 0.9101], ["Zr", 0.2242, 0.7903, 0.6481], ["Zr", 0.7866, 0.8319, 0.5717], ["O", 0.3171, 0.1023, 0.7082], ["O", 0.0243, 0.9286, 0.514], ["O", 0.7323, 0.9585, 0.5287], ["O", 0.9478, 0.4742, 0.7822], ["Zr", 0.3244, 0.1042, 0.8677], ["O", 0.0796, 0.7182, 0.9636], ["O", 0.4294, 0.4676, 0.5885], ["O", 0.6171, 0.729, 0.7126], ["O", 0.1333, 0.4273, 0.6722], ["Zr", 0.7209, 0.8663, 0.7409], ["O", 0.8906, 0.391, 0.5986], ["O", 0.7653, 0.2424, 0.7658], ["O", 0.95, 0.216, 0.9447], ["O", 0.9443, 0.3623, 0.8717], ["Zr", 0.9764, 0.0491, 0.6738], ["Zr", 0.0661, 0.389, 0.7324], ["O", 0.8559, 0.9811, 0.6144], ["O", 0.5016, 0.9963, 0.5218], ["O", 0.1379, 0.667, 0.4769], ["O", 0.9749, 0.5562, 0.5202], ["O", 0.238, 0.7589, 0.8985], ["O", 0.8256, 0.3641, 0.4977], ["O", 0.5137, 0.7244, 0.8591], ["O", 0.7497, 0.4715, 0.8352], ["O", 0.5211, 0.0899, 0.8478], ["Zr", 0.185, 0.1342, 0.7506], ["O", 0.8484, 0.7644, 0.5076], ["O", 0.1337, 0.3467, 0.9225], ["O", 0.1241, 0.7412, 0.7951], ["O", 0.376, 0.8798, 0.6231], ["O", 0.2609, 0.3338, 0.5059], ["O", 0.394, 0.9275, 0.8814], ["Zr", 0.2876, 0.4314, 0.9068], ["Zr", 0.0203, 0.3168, 0.6336], ["O", 0.5797, 0.2351, 0.9313], ["O", 0.3977, 0.4366, 0.6848], ["O", 0.3758, 0.271, 0.886], ["Zr", 0.0257, 0.7393, 0.5268], ["O", 0.6795, 0.0281, 0.9563], ["O", 0.2396, 0.0485, 0.5637], ["O", 0.2269, 0.6287, 0.6247], ["O", 0.8665, 0.709, 0.7411], ["O", 0.4219, 0.5676, 0.7586], ["O", 0.0318, 0.1432, 0.6104], ["O", 0.2875, 0.9265, 0.958], ["O", 0.712, 0.2306, 0.8499], ["O", 0.6247, 0.9917, 0.7785], ["O", 0.5432, 0.6437, 0.638], ["O", 0.7565, 0.6964, 0.8979], ["O", 0.1466, 0.7634, 0.7101], ["Zr", 0.6946, 0.0524, 0.6361], ["O", 0.3748, 0.3666, 0.9712], ["Zr", 0.6029, 0.1754, 0.7915], ["O", 0.7355, 0.6471, 0.5733], ["O", 0.8654, 0.0295, 0.8866], ["Zr", 0.5357, 0.3006, 0.5932], ["Zr", 0.5556, 0.5979, 0.5724], ["O", 0.9083, 0.9112, 0.9756], ["Zr", 0.5666, 0.3476, 0.8788], ["O", 0.8878, 0.8971, 0.7976], ["Si", 0.6344, 0.0655, 0.5282], ["Zr", 0.4143, 0.2389, 0.6883], ["Zr", 0.2683, 0.2327, 0.5582], ["Zr", 0.0164, 0.0215, 0.9246], ["O", 0.1071, 0.0842, 0.983], ["O", 0.9064, 0.3831, 0.6966], ["O", 0.9162, 0.4561, 0.9462], ["O", 0.623, 0.956, 0.6893], ["Zr", 0.8398, 0.8413, 0.8568], ["O", 0.4546, 0.7641, 0.9443], ["O", 0.0987, 0.9316, 0.6431], ["O", 0.4541, 0.7318, 0.5512], ["O", 0.6328, 0.6107, 0.4884], ["O", 0.6454, 0.1531, 0.4865], ["O", 0.0299, 0.2554, 0.7818], ["Zr", 0.5482, 0.5469, 0.6979], ["Si", 0.9905, 0.3455, 0.9231], ["Zr", 0.6839, 0.079, 0.896], ["O", 0.6743, 0.9146, 0.8683], ["O", 0.9633, 0.7924, 0.5845], ["Zr", 0.3588, 0.8823, 0.5535], ["O", 0.0753, 0.9969, 0.7339], ["O", 0.6921, 0.4747, 0.9216], ["Zr", 0.7713, 0.6034, 0.7821], ["O", 0.8713, 0.9237, 0.7072], ["O", 0.2593, 0.3114, 0.7464], ["O", 0.0659, 0.2072, 0.6947], ["O", 0.6847, 0.7586, 0.7989], ["O", 0.3378, 0.8704, 0.483], ["Zr", 0.5253, 0.8192, 0.6601], ["O", 0.3704, 0.7461, 0.6928], ["Zr", 0.876, 0.3163, 0.8112], ["O", 0.0584, 0.6038, 0.8866], ["O", 0.3536, 0.2695, 0.6249], ["Zr", 0.2814, 0.4611, 0.6305]]}, "definitions": "The barrier for holes is the channel's valence edge less the insulator's, and that for electrons is the insulator's conduction edge less the channel's. By our own rule, the glass's valence edge passes over one filled level for every 20 anions, which in oxides usually puts it 0.2 to 0.7 eV under the highest, and with nitrogen can put it further. Its conduction edge passes over up to as many empty levels that are spread over fewer than ten atoms.", "run_times": ["r²SCAN and HSE06 on the channel's crystal in our DFT code (8 atoms): 49 s on 16 vCPUs (AMD EPYC).", "melt, quench and vibrations of the glass with PET-MAD, 6 runs (99 atoms): 1,009 to 1,249 s each on 4 vCPUs (Intel Xeon).", "r²SCAN relaxation of the glass in our DFT code, 6 runs (99 atoms): 98 to 351 s each on 16 vCPUs (AMD EPYC, Intel Xeon).", "levels of the glass in our DFT code, once with HSE06 and twice with dielectric-dependent PBE0, 6 runs (99 atoms): 183 to 368 s each on 16 vCPUs (AMD EPYC).", "melt and quench of the insulator on the channel with PET-MAD, 10 runs (220 atoms): 783 to 2,062 s each on 16 vCPUs (AMD EPYC, Intel Xeon).", "r²SCAN relaxation of the stack in our DFT code, 10 runs (220 atoms): 161 to 301 s each on 16 vCPUs (AMD EPYC)."]}